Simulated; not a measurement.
{"formula": "Pd2InGa2", "space_group": "P-3m1", "property": "relaxed structure and formation energy", "method": {"name": "r²SCAN", "program": "dft", "known_error": "On alloys and other crystals with few anions or none in our tests, it missed measured formation enthalpies by 0.05 eV per atom and volumes by 1.5% on average. Its competing phases and elements may have used any of our builds. Put on one zero, their energies agreed within 0.13 meV per atom in nine of ten, but about one magnetic run in fifty ended in another state."}, "notes": ["A learned potential took the relaxation's first steps, and DFT finished it. No distortion of lower symmetry was looked for, except any that an order of spins or orbitals brings, so the crystal may be unstable against one.", "The hull is built from a list of measured and predicted phases of these elements, in the same method. Most of those were relaxed by a learned potential and then loosely by DFT, which in a few left the potential's cell as it was.", "In our tests the cohesive energies of 22 transition metals missed by 0.4 eV per atom on average, and a compound carries its elements' errors in proportion.", "The states at the Fermi level are averaged over about 0.1 eV.", "The formation energy is relative to fcc Pd (ferromagnetic in r²SCAN, unlike the real metal; the moments lower that metal by about 10 meV per Pd atom), tetragonal In and α-Ga.", "Our list of phases has no other structure of this formula, so none was compared."], "structure": {"cell": {"a": 4.48, "c": 5.113}, "sites": [["Pd", "2d", "1/3", "2/3", 0.1549], ["In", "1a", 0, 0, 0], ["Ga", "2d", "1/3", "2/3", 0.642]], "relaxed_in": "r²SCAN", "before_relaxation": {"source": "a calculated one from the Alexandria database", "space_group": "P-3m1", "cell": {"a": 4.549, "c": 5.149}, "sites": [["Pd", "2d", "1/3", "2/3", 0.1532], ["In", "1a", 0, 0, 0], ["Ga", "2d", "1/3", "2/3", 0.6422]]}}, "values": {"formation_energy_eV_per_atom": -0.495, "energy_above_hull_meV_per_atom": 54, "cohesive_energy_eV_per_atom": 3.75, "band_gap_eV": 0.0, "states_at_fermi_level_per_eV_per_atom": 0.28, "unenhanced_sommerfeld_coefficient_mJ_per_K2_per_mol_of_atoms": 0.65, "density_g_per_cm3": 8.73, "volume_Å3_per_atom": 17.77, "magnetic_order": "none", "dimensions_of_bonding": 3, "is_polar": false, "nearest_neighbours_Å": {"Pd–Ga": 2.49, "Pd–In": 2.7}, "neighbours": {"Pd": "5 Ga (1 at 2.49, 1 at 2.62 and 3 at 2.79 Å), 3 In at 2.70 Å and 3 Pd at 3.03 Å", "In": "6 Pd at 2.70 Å and 6 Ga at 3.17 Å", "Ga": "5 Pd (1 at 2.49, 1 at 2.62 and 3 at 2.79 Å), 3 Ga at 2.97 Å and 3 In at 3.17 Å"}, "lowest_mixture_of_other_formulas": [{"formula": "Pd2Ga3", "space_group": "P-3m1", "share_of_atoms": 0.429, "formation_energy_eV_per_atom": -0.538, "structure_is_by_analogy": true}, {"formula": "PdGa", "space_group": "P2_13", "share_of_atoms": 0.286, "formation_energy_eV_per_atom": -0.656, "structure_is_from": "the Materials Project"}, {"formula": "Pd3In7", "space_group": "Im-3m", "share_of_atoms": 0.286, "formation_energy_eV_per_atom": -0.458, "structure_is_from": "the Materials Project"}], "energy_above_that_mixture_meV_per_atom": 54}, "notes_on_the_results": {"notes": ["No lower state came from starting with parallel spins."]}, "run_times": {"relaxation_and_ground_state": ["The learned potential PET-MAD, first guess at the structure, which DFT may not use (5 atoms): 10 s on 4 vCPUs (Intel Xeon).", "r²SCAN single point, 5 runs (5 atoms): from 6 s (5×5×5 k-mesh, spin-polarised) to 14 s (1,152 k-points) on 4 vCPUs (AMD EPYC), summing to 44 s.", "r²SCAN relaxation (5 atoms, 486 k-points, 7 steps): 15 s on 4 vCPUs (AMD EPYC).", "r²SCAN relaxation (5 atoms, 1,152 k-points, 5 steps): 12 s on 16 vCPUs (AMD EPYC).", "r²SCAN single point with band energies (5 atoms, 486 k-points, bands at 250 k-points): 15 s on 4 vCPUs (AMD EPYC).", "Together these used 8.8 vCPU-minutes."]}}